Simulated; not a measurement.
{"formula": "Ca2LaTaN4", "space_group": "Pmn2_1", "property": "spin–orbit splittings at the band edges", "method": {"name": "r²SCAN with spin–orbit coupling", "program": "dft", "known_error": "In our tests on 11 semiconductors with no atom heavier than tellurium, r²SCAN's split-off energies were typically 5% under the measured ones (in Carrier and Wei, arXiv:cond-mat/0403409), while its gaps are usually too narrow, and its spin splittings have had only one test against measurement (Sakano et al., arXiv:1205.3005)."}, "notes": ["The bands, and so the gap, were made self-consistent with spin–orbit coupling, with no atom moved.", "Coordinates of k are in the reciprocal axes of the conventional cell.", "The remaining notes are on the crystal's structure and ground state.", "The gap in r²SCAN is typically 20 to 30% too narrow, by our tests."], "values": {"r²SCAN_gap_without_the_coupling_eV": 2.53, "r²SCAN_gap_with_the_coupling_eV": 2.51, "valence_top_at": "near k = (0.04, 0.44, 0)", "conduction_bottom_at": "zone-boundary point k = (0, 0.5, 0)", "valence_spin_splitting_meV": 17, "valence_spin_splitting_coefficient_α_eV_Å": 0.26, "conduction_spin_splitting_meV": 0, "conduction_spin_splitting_coefficient_α_eV_Å": "under 0.05"}, "structure": {"cell": {"a": 7.709, "b": 6.746, "c": 5.414}, "sites": [["Ca", "4b", 0.2468, 0.1661, 0], ["La", "2a", 0, 0.3498, 0.4983], ["Ta", "2a", 0, 0.6813, 0.0288], ["N", "2a", 0, 0.3929, 0.9641], ["N", "2a", 0, 0.6822, 0.3834], ["N", "4b", 0.2187, 0.8173, 0.9446]], "relaxed_in": "r²SCAN", "starting_structure": "a calculated one from the Alexandria database"}, "ground_state": {"method": "r²SCAN", "program": "dft", "energy_above_hull_meV_per_atom": 0, "magnetic_order": "none"}, "notes_on_the_results": {"notes": ["Without the coupling, neither edge is a threefold level that lies clear of the other bands, so no split-off energy is given.", "Spins at the valence edge: the band's two branches lie 17 meV apart. The edge lies 0.067 Å⁻¹ from the zone-boundary point k = (0, 0.5, 0), where time reversal makes them meet, and 3.5 meV higher than the band there. Near that point they part by 2αk, with a linear coefficient α of 0.26 eV Å along [1 0 0] and next to nothing across it. The edge's offset is partly in a direction with less splitting, and parts the levels only as 0.034 Å⁻¹ would at the largest α. The spins keep mostly to one axis, along [0 1 0]. Their component along it makes up 100% of their squared length, with each direction of k weighted by its splitting squared. Rashba's pattern makes up 44% of the spins' squared length, with the same weights.", "Spins at the conduction edge: the band's two branches lie within 1 meV of each other. Near the zone-boundary point k = (0, 0.5, 0) they have no splitting that is linear in k, or one with a coefficient under 0.05 eV Å. The fit gives about 0.044, which is too small to be resolved here."]}, "run_times": {"this_property": ["r²SCAN+SOC single point with band energies (16 atoms, 36 k-points, with a search for the band edges over many further k-points): 78 s on 16 vCPUs (AMD EPYC)."]}}